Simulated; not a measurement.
{"formula": "CaMgSiO4", "space_group": "Pnma", "property": "the elastic constants, and the bulk, shear and Young's moduli", "method": {"name": "small strains, starting from the crystal as relaxed in PBE", "program": "our DFT code", "run_in": "PBE", "as_run": ["Our DFT code strained the relaxed crystal, in PBE."], "in_general": "The cell is strained slightly along each independent direction, its atoms are relaxed, and the elastic constants are read from the stresses, in the ground state's own method and magnetic order. The moduli are Hill's means for a dense polycrystal at 0 K. They say how a perfect crystal gives at first, and nothing of when it yields or breaks. Our DFT code, VASP or ABINIT gives the forces and stresses, and our own scripts fit the constants to them. Outside our DFT code they also relax the atoms, and they correct VASP's stress for its cutoff."}, "notes": ["Our DFT code strained the relaxed crystal, in PBE."], "structure": {"cell": {"a": 11.214, "b": 6.424, "c": 4.866}, "sites": [["Ca", "4c", 0.2227, 0.25, 0.4798], ["Mg", "4a", 0, 0, 0], ["Si", "4c", 0.4185, 0.25, 0.9105], ["O", "4c", 0.0511, 0.25, 0.7476], ["O", "4c", 0.422, 0.25, 0.246], ["O", "8d", 0.1475, 0.5446, 0.2717]], "relaxed_in": "PBE", "starting_structure": "a measured one from the Crystallography Open Database"}, "values": {"bulk_modulus_in_GPa": 99, "shear_modulus_in_GPa": 54, "Young's_modulus_in_GPa": 137}, "notes_on_the_results": {"notes": ["Elastic constants in GPa (atoms relaxed under strains of about 1%, x along a and y in the plane of a and b): C₁₁ = 143, C₁₂ = 70.3, C₁₃ = 54.2, C₂₂ = 172, C₂₃ = 63.5, C₃₃ = 210, C₄₄ = 56.1, C₅₅ = 56.3, C₆₆ = 48.0.", "A polycrystal, by Hill's mean: bulk modulus 99.1 GPa, shear modulus 53.8 GPa, Young's modulus 137 GPa, Poisson's ratio 0.27."]}, "run_times": {"this_calculation": ["Our DFT code, PBE relaxation in a fixed cell for the elastic constants, 7 runs (28 atoms, 60 k-points): from 7 s (2 steps) to 62 s (5 steps) on 16 vCPUs, summing to 2.2 min."]}}